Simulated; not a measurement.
{"formula": "Mg3RhGa", "space_group": "Pmmn", "property": "orbital make-up of the electronic states", "method": {"name": "r²SCAN, with Löwdin's projections of the states", "program": "our DFT code", "known_error": "In our tests on 61 crystals, our DFT code and VASP agreed within 0.05 eV on a centre and 1 point on a share nine times in ten, but another choice of orbitals often changes a share by 10 to 60% of itself, and typically moves a centre by 0.1 eV, or by 0.3 for an early metal's d and 0.7 for a metal's p."}, "notes": ["Our DFT code projects the states on free atoms' orbitals, made orthogonal by Löwdin's method, and our own script averages over energy, so counts and shares are approximate.", "A shell's centre is the mean energy of the middle 80% of its filled states, over all its element's atoms, and its marks are the means around their 10% and 90% points. Its count includes its share of the bonds, so a formally empty shell has one too.", "Energies are from the Fermi level, and states are counted down to −12 eV, or −17 for Ga 4s and Ga 4p. A shell may have gaps between its marks, so its centre is a mean and needn't be a level. Weight in a distant band can pull a mark far out, and the centre too.", "Densities of states are of both spins, and are converged to about 5%, except beside narrow peaks and in dips. Those at the Fermi level are averaged over about 0.1 eV, so beside a steep edge they take in its tail."], "caution": "Some of these results are doubtful; see the notes after them.", "values": {"filled_shells": {"Rh 4d": {"electrons_per_atom": 8.9, "centre_eV": -2.33, "lower_mark_eV": -3.5, "upper_mark_eV": -1.1}, "Ga 4s": {"electrons_per_atom": 1.5, "centre_eV": -6.76, "lower_mark_eV": -8.2, "upper_mark_eV": -3.4}, "Ga 4p": {"electrons_per_atom": 3.4, "centre_eV": -2.52, "lower_mark_eV": -4.9, "upper_mark_eV": -0.5}}, "states_at_the_fermi_level_per_eV_per_atom": 0.47, "mean_states_per_eV_per_atom_in_ranges_from_the_fermi_level": {"−1.5 to 0 eV": 0.44, "−0.3 to 0 eV": 0.44, "0 to 0.3 eV": 0.45, "0 to 1.5 eV": 0.3}, "shares_at_the_fermi_level_percent": {"Ga 4p": 32, "Rh 4d": 25, "Ga 4s": 4, "the rest": 40}, "states_at_the_fermi_level_per_eV_per_atom_of_its_element": {"Rh 4d": 0.57, "Ga 4s": 0.095, "Ga 4p": 0.74}}, "structure": {"origin_choice": 2, "cell": {"a": 4.438, "b": 7.792, "c": 5.293}, "sites": [["Mg", "2a", 0.25, 0.25, 0.2442], ["Mg", "4e", 0.25, 0.0566, 0.7185], ["Rh", "2b", 0.25, 0.75, 0.5002], ["Ga", "2b", 0.25, 0.75, 0.0338]], "relaxed_in": "r²SCAN", "starting_structure": "a calculated one from the Alexandria database"}, "ground_state": {"method": "r²SCAN", "program": "our DFT code", "energy_above_hull_meV_per_atom": 84, "magnetic_order": "none"}, "notes_on_the_results": {"notes": ["Within 1.5 eV of the Fermi level the density of states, per eV and atom and averaged over about 0.1 eV, is highest (0.73) at the lower end of that range. Within 1.5 eV of the Fermi level it is lowest (0.20) at +1.00 eV.", "The rest of the states lies in shells that aren't named, such as most elements' outer s, or in no orbital, as between the atoms. At the Fermi level it is so large that the named shells are a poor description. Most metals' empty p shells aren't projected on, so their neighbours' counts and shares take in part of that weight.", "The remaining notes are on the crystal's structure and ground state.", "The crystal lies 84 meV per atom above another structure of this formula, one built by analogy with a form of Mg₃RhSn, in space group Cmcm."]}, "run_times": {"this_property": ["Our DFT code, r²SCAN single point with density of states (10 atoms, 280 k-points, 1,755-point k-mesh for the density of states): 25 s on 16 vCPUs (Intel Xeon)."]}}